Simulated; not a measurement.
{"formula": "SrZnAsF", "space_group": "P4/nmm", "property": "point defect", "of": {"defect": "F on As's site"}, "method": {"name": "r²SCAN supercell at one k-point, searched from several starting structures in PBEsol, relaxed in VASP, given its energies by single points in our DFT code, corrected for its size, and set against HSE06's band edges", "program": "VASP 6.6.1 for the supercells' structures, with our DFT code for their energies, our DFT code for the band edges and the permittivity, and pydefect 0.10.1 for the correction", "known_error": "This sort of defect wasn't checked systematically, but donors' levels deeper than 0.1 eV were 0.4 eV from measured ones on average, and anion vacancies' 0.6 eV; formation energies were 0.5 eV off for Schottky and Frenkel pairs, nearly all in halides, and a like calculation of neutral oxygen vacancies was 0.8 eV off. All those tests but the oxygen vacancies' had VASP's energies for the supercells, and not our DFT code's. The cells weren't relaxed again in our DFT code, which would usually change the energies only slightly. A capture's relaxation and emission peak are more sensitive to that."}, "notes": ["Charges from +2 to 0 were calculated, in a supercell of 64 atoms whose images lie 11.6 Å apart. There, at one mean-value k-point, away from Γ, VASP relaxed eleven defect structures with PBEsol, and then, with r²SCAN, the best at each charge that the defect held. A relaxation stops, often at its first step in the second functional, once it is predicted to gain under 4 meV more in the first or 8 meV in the second, and that gain is counted. One that runs out of steps may have up to 50 meV left. The size correction (after Kumagai and Oba) uses a static permittivity of 13.1 to 17.0 by axis.", "F₂ is taken as no richer than at 1000 K and 1 bar, and all else is at 0 K."], "caution": "Some of these results are doubtful; see the notes after them.", "structure": {"origin_choice": 2, "cell": {"a": 4.099, "c": 9.124}, "sites": [["Sr", "2c", 0.25, 0.25, 0.3468], ["Zn", "2a", 0.75, 0.25, 0], ["As", "2c", 0.25, 0.25, 0.8318], ["F", "2b", 0.75, 0.25, 0.5]], "relaxed_in": "r²SCAN", "starting_structure": "a calculated one from the Materials Project"}, "values": {"host_band_gap_eV": 1.5, "stable_charges": [2, 0], "further_charges_may_be_stable": true, "transition_levels": [{"charges": "+2/0", "above_valence_band_eV": 0.2, "below_conduction_band_eV": 1.31}], "formation_energy_with_fermi_level_at_valence_band_top_eV": {"+2": 1.46, "+1": 1.92, "0": 1.85}, "formation_energy_with_fermi_level_in_mid_gap_eV": 1.85, "growth_for_these_energies": {"favours_the_defect": "most", "chemical_potentials_from_elements_at_0_K_eV": {"F": -4.8, "As": -0.55}, "in_equilibrium_with": ["elemental Zn", "solid SrF₂ from the Materials Project"]}, "opposite_growth": {"chemical_potentials_from_elements_at_0_K_eV": {"F": -5.18, "As": -0.14}, "in_equilibrium_with": ["solid SrZn₂As₂ from the Materials Project", "solid Sr₃As₄ from the Materials Project", "solid SrAs₃ from the Materials Project"], "adds_to_formation_energy_eV": 0.79}, "capture_of_a_carrier": {"charge_before": 2, "captures": "electron", "zero_phonon_line_eV": 1.04, "relaxation_energy_eV": 0.61, "mean_phonon_energy_meV": 16, "huang_rhys_factor": 39.3, "classical_barrier_to_nonradiative_capture_eV": 0.08, "emission_peak_if_radiative_eV": 0.43, "emission_width_at_300_K_eV": 0.42}}, "ground_state": {"method": "r²SCAN", "program": "our DFT code", "energy_above_hull_meV_per_atom": 0, "magnetic_order": "none"}, "notes_on_the_results": {"notes": ["Aligned by the mean electrostatic potential, HSE06's valence-band top lies 0.22 eV below r²SCAN's, and its conduction-band bottom 0.21 eV above r²SCAN's, whose gap is 1.07 eV with the supercell's settings. Unless it is said below, a deep level stays put while those edges move, so its depth changes by that edge's shift.", "The formation energies and levels are from single points in our DFT code with r²SCAN, at the same k-point, on the structures that VASP relaxed: the perfect cell's and the defect's at charges of +2, +1 and 0. The elements' energies are our DFT code's too, as the chemical potentials are. The structures, the spins, the orbitals that decide which states count and the relaxation that follows a capture are VASP's. So are r²SCAN's own gap and band edges above.", "The level (+2/0) takes more than one electron at once (negative U), and there the charge +1 lies 0.27 eV higher.", "At a charge of +2, it has 2 Zn at 2.21 Å and 1 Sr at 2.55 Å, where As had 4 Zn at 2.56 Å and 4 Sr at 3.32 Å (of which 3 Sr are now 3.55 to 4.34 Å away and 2 Zn are now 3.47 Å away), and lies 1.0 Å off the site. At a charge of 0, it has 4 F at 2.68 to 2.71 Å and 5 Sr at 2.71 to 2.89 Å, where As had 4 Zn at 2.56 Å and 4 Sr at 3.32 Å (of which 4 Zn are now 3.60 to 3.64 Å away), and lies 1.5 Å off the site.", "At a charge of +2 the defect can capture an electron from the conduction-band bottom, which frees 1.04 eV. The atoms then move, by 4.8 amu^½ Å in mass-weighted distance, and give 0.61 eV to phonons, so the emission peaks at 0.43 eV. Of that relaxation, 0.16 eV is the correction for the cell's size, mostly for the ions' polarisation beyond it. The motion and its forces are only those within the cell. By the forces that set off that motion, the phonons' mean energy is 16 meV, and so the Huang–Rhys factor is 39. That makes the band 0.23 eV wide at half its height in the cold, and 0.42 eV at 300 K. The two states' parabolas cross 0.08 eV up, which is the classical barrier to capture without light. Any error in HSE06's gap passes into these energies. This capture is at the level (+2/+1), 0.46 eV above the valence-band top and 1.04 eV below the conduction-band bottom. That isn't among the levels above, since the state at a charge of +1 misses being stable by 0.27 eV where it comes nearest. In that state, with one unpaired electron and 48% of the atoms' spin on two Zn and one As, it has 2 Zn at 2.19 to 2.25 Å and 2 Sr at 2.45 to 3.42 Å, where As had 4 Zn at 2.56 Å and 4 Sr at 3.32 Å (of which 2 Sr are now 3.56 to 4.36 Å away and 2 Zn are now 3.30 to 3.33 Å away), and lies 1.1 Å off the site. Stiff modes rule the phonons' mean energy, so the Huang–Rhys factor is a lower bound. In our tests in GaN, this method's emission peaks were 0.15 to 0.9 eV too low.", "No run was made at a negative charge, since the search stops where PBEsol shows no level of the defect's own for more electrons, so such a state isn't ruled out. That near the valence-band top, and at so high a charge, (+2/0) may not lie in the gap at all, given the error of the correction for the cell's size.", "The level (+2/0) lies inside r²SCAN's own valence band, and would leave the gap if it moved with that edge to HSE06's. Only the nearest neighbours are listed, so longer bonds may be left out.", "The remaining notes are on the crystal's structure and ground state.", "At its size, the gap in r²SCAN is typically 20 to 40% too narrow, by our tests, and can be under half the real one."]}, "run_times": {"this_property": ["Our DFT code, r²SCAN single point, 5 runs: from 6 s (8 atoms, 64 k-points) to 71 s (64 atoms, 1 k-point, spin-polarised, charged cell) on 4 vCPUs, summing to 3.1 min.", "Our DFT code, HSE06 single point (8 atoms, 147 k-points): 24 s on 16 vCPUs (AMD EPYC).", "Our DFT code, r²SCAN single point with band energies (8 atoms, 128 k-points, bands at 4 k-points): 12 s on 4 vCPUs (Intel Xeon).", "Our DFT code, r²SCAN DFPT Γ-point phonons, permittivity and Born charges with their ground state (8 atoms, 144 k-points, 1,152-point k-mesh for the density and further k-points of its own for the field's response): 74 s on 16 vCPUs (AMD EPYC).", "pydefect, finite-size charge corrections, 10 runs: 2 to 3 s each on 4 vCPUs (Intel Xeon), summing to 22 s.", "Its runs, timed or not, include those on the perfect crystal, and any on an element, but not those behind its hull of competing phases."]}}